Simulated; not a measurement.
{"formula": "Zn4Se3S", "space_group": "P-43m", "property": "point defect", "of": {"defect": "Zn vacancy"}, "method": {"name": "HSE06 supercell at one k-point, with the atoms relaxed from where r²SCAN left them after a search in PBEsol, and corrected for its size, with r²SCAN's changes of energy in a larger supercell of 96 atoms", "program": "VASP 6.6.1, with our DFT code for the band gap and the permittivities, and pydefect 0.10.1 for the correction", "known_error": "This sort of defect wasn't checked systematically, but donors' levels deeper than 0.1 eV were 0.3 eV from measured ones on average, and anion vacancies' 0.5 eV; it binds localised holes less deeply than our study in r²SCAN, by up to 2 eV in the widest gaps; those tests had no larger supercell and no relaxation in the hybrid."}, "notes": ["VASP then relaxed the perfect cell and eight of the defect's structures in HSE06, on the same lattice. The perfect cell's atoms hardly moved. The valence-band top is the perfect cell's highest level, moved by r²SCAN's step from its k-point to the true top, and the gap of 2.6 eV is HSE06's by our DFT code.", "At a charge of 0 or above, the vacancy's holes can bond the anions around it in many ways. So further starting structures brought those anions together, or moved one towards the empty site. The most promising new structures, if any, were also relaxed in r²SCAN, and count where it finds them clearly lower. A still lower one isn't ruled out.", "The remaining notes are on the crystal's structure and ground state.", "The gap in r²SCAN is typically 20 to 30% too narrow, by our tests."], "caution": "Some of these results are doubtful; see the notes after them.", "values": {"host_band_gap_eV": 2.58, "stable_charges": null, "transition_levels": [{"charges": "+2/0", "above_valence_band_eV": 0.36, "below_conduction_band_eV": 2.22}, {"charges": "0/-1", "above_valence_band_eV": null, "below_conduction_band_eV": null}, {"charges": "-1/-2", "above_valence_band_eV": null, "below_conduction_band_eV": null}]}, "structure": {"cell": {"a": 5.597}, "sites": [["Zn", "4e", 0.2436, 0.2436, 0.2436], ["Se", "3c", 0, 0.5, 0.5], ["S", "1a", 0, 0, 0]], "relaxed_in": "r²SCAN", "starting_structure": "an ordered model of a disordered alloy, made by putting other elements into a structure from the Materials Project or the Crystallography Open Database and relaxing it with the learned potential PET-OMat"}, "ground_state": {"method": "r²SCAN", "program": "our DFT code", "energy_above_hull_meV_per_atom": 7, "magnetic_order": "none"}, "notes_on_the_results": {"notes": ["Charges from +4 to −2 were calculated, in a supercell of 48 atoms whose images lie 9.7 Å apart. There, at one mean-value k-point, away from Γ, VASP relaxed 42 defect structures with PBEsol, and then, with r²SCAN, the best at each charge that the defect held. A relaxation stops, often at its first step in the second functional, once it is predicted to gain under 4 meV more in the first or 8 meV in the second, and that gain is counted. One that runs out of steps may have up to 50 meV left. The size correction (after Kumagai and Oba) uses a static permittivity of 9.3.", "With r²SCAN, VASP also relaxed the states that are stable or nearly so in a larger supercell, of 96 atoms whose images lie 13.7 Å apart, and corrected them likewise. That changed their energies by −0.02 eV at +3, −0.01 eV at +2, −0.01 eV at 0 and −0.01 eV at −2. HSE06 wasn't run in that cell, and its energies at those charges are given the same changes.", "Not every state passed its checks in the larger supercell: at a charge of −1, a carrier that was held in the first cell didn't stay localised there (in the form without the hole trapped). So that cell gives no settled energy at a charge of −1. Any figure for that charge is only rough, and takes its change from the nearest states that passed, as −0.02 eV at −1. That leaves the list of stable charges and the levels (0/−1) and (−1/−2) unsettled.", "As the Fermi level rises through the gap, the defect's charge seems to go from +2 to 0, then −1, then −2. (+2/0) lies 0.36 eV above the valence-band top and 2.22 eV below the conduction-band bottom. It takes more than one electron at once (negative U), and there the charge +1 lies 0.32 eV higher. (0/−1) isn't settled, and came out 0.69 eV above the valence-band top and 1.89 eV below the conduction-band bottom. (−1/−2) isn't settled, and came out 0.84 eV above the valence-band top and 1.74 eV below the conduction-band bottom.", "Counting from the valence-band top, the study from r²SCAN's energies, in the same gap, has (+2/−1) unsettled at 0.27 eV; (−1/−2) at 1.08 eV. That study's energy at a charge of −1 isn't plain r²SCAN's, whose self-interaction tends to spread a carrier. The trapped hole's energy is taken from its orbital, as calculated in the same structure without that carrier. Not all of that study's levels are settled.", "At a charge of −2, its nearest S (at first 2.36 Å away) moves by under 0.05 Å on average, and its 3 nearest Se (at first 2.45 Å away) move about 0.15 Å inwards. At a charge of −1, with one unpaired electron and 64% of the atoms' spin on one Se, its nearest S (at first 2.36 Å away) moves about 0.05 Å inwards, and its 3 nearest Se (at first 2.45 Å away) move by up to 0.1 Å outwards and 0.2 Å inwards. At a charge of 0, its nearest S (at first 2.36 Å away) moves by under 0.05 Å on average, and its 3 nearest Se (at first 2.45 Å away) move by 0.2 to 0.5 Å inwards, and two Se have formed a bond of 2.40 Å. At a charge of +2, one Se atom nearby moves 2.9 Å, into the empty site, and then has 2 Se at 2.50 Å and 1 S at 2.53 Å.", "At a charge of +4 it can rearrange, but the best such structure that was found seems to miss being stable by 0.79 eV (which isn't settled) where it comes nearest: one Se atom nearby moves 2.4 Å, into the empty site, and then has 1 S at 2.24 Å and 2 Se at 2.41 Å.", "The defect's own relaxation in HSE06 gained 0.03 eV at +4, 0.03 eV at +3, 0.02 eV at +2, 0.05 eV at +1, 0.02 eV at 0, 0.01 eV at −1 and 0.01 eV at −2. With self-interaction taken out, the study in r²SCAN traps a hole 1.08 eV from the valence-band top, at a charge of −1. Methods can differ by half an eV or more on such a carrier, even on one structure.", "The following capture's numbers are only for information, and aren't settled, since its level isn't. At a charge of −1 the defect can capture an electron from the conduction-band bottom, which frees 1.74 eV. The atoms then move, by 3.8 amu^½ Å in mass-weighted distance, and give 0.41 eV to phonons, so the emission peaks at 1.32 eV. Of that relaxation, 0.11 eV is the correction for the cell's size, mostly for the ions' polarisation beyond it. The motion and its forces are only those within the cell. By the forces that set off that motion, the phonons' mean energy is 21 meV. That makes the band 0.22 eV wide at half its height in the cold, and 0.35 eV at 300 K. The classical barrier to capture and the Huang–Rhys factor are too sensitive to the small forces that were left on the initial structure to be given. Any error in HSE06's gap passes into these energies. Stiff modes rule the phonons' mean energy, so a Huang–Rhys factor made from it would be a lower bound. In our one test, HSE06 put the emission of C in GaN 0.6 eV too low.", "At a charge of +2 it has in effect become Se on Zn's site beside a vacancy of Se. No barrier to that change was calculated, so a plain vacancy may persist, with other levels. Only the nearest neighbours are listed, so longer bonds may be left out.", "HSE06 often makes so wide a gap too narrow, by a few tenths of an eV or, in the widest, by over 2 eV, so levels may lie further from one edge or both than is given, and one just inside the true gap may be missed."]}, "run_times": {"this_property": ["Our DFT code, r²SCAN single point (8 atoms, 54 k-points): 5 s on 4 vCPUs (AMD EPYC).", "Our DFT code, HSE06 single point (8 atoms, 54 k-points): 9 s on 16 vCPUs (AMD EPYC).", "Our DFT code, r²SCAN single point with band energies (8 atoms, 108 k-points, bands at 4 k-points): 7 s on 4 vCPUs (AMD EPYC).", "Our DFT code, r²SCAN DFPT Γ-point phonons, permittivity and Born charges with their ground state (8 atoms, 5×5×5 k-mesh, further k-points of its own for the field's response): 20 s on 16 vCPUs (AMD EPYC).", "pydefect, finite-size charge corrections, 64 runs: 2 to 4 s each on 4 vCPUs, summing to 2.5 min.", "Its runs, timed or not, include those on the perfect crystal, and the semilocal search for the defect's structures."]}}